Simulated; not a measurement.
{"formula": "FeNi15Sb4", "space_group": "P4/mmm", "property": "magnetic ground state among collinear orders", "method": {"name": "r²SCAN", "program": "dft", "known_error": "On metals of V to Ni other than oxides and halides in our tests, it told rightly whether a magnet has a net moment or is an antiferromagnet in 82 of 96, made strong magnets' net moments 14% too large on average, and gave moments to 13 of 22 that have no magnetic order. Its competing phases and elements may have used any of our builds. Put on one zero, their energies agreed within 0.13 meV per atom in nine of ten, but about one magnetic run in fifty ended in another state."}, "notes": ["The moments are spins alone, and a site's is that within a sphere whose radius is about 0.4 of its atom's shortest bond.", "A label such as Ni1 counts that element's sites, in the structure's order.", "The values with spin–orbit coupling rest on a further run, with no atom moved and the spins started along c. All the others leave it out.", "Moments that are too large can reverse the polarisation's sign, as they do in iron.", "r²SCAN puts the magnetic metals Cr, Fe and Co too low in energy beside many of their compounds, so one that has been made can seem unstable, most of all where that element is among its competing phases.", "In our tests r²SCAN made most magnetic metals' net moments too large, a few by over half. A weak moment can be several times too large, and even a large one may not be real."], "caution": "Some of these results are doubtful; see the notes after them.", "values": {"magnetic_order": "ferromagnetic", "kind_of_order_is_decided_in_this_method": false, "net_moment_μB_per_formula_unit": 6.39, "magnetisation_T": 0.3, "site_moments_μB": {"Fe": 3.24, "Ni1": 0.78, "Ni2": 0.05, "Ni3": 0.12, "Ni4": 0.05, "Ni5": 0.53, "Ni6": 0.05}, "spin_polarisation_at_fermi_level_percent": -7, "with_spin_orbit": {"sizes_of_spin_moments_μB": {"Fe": 3.24, "Ni": {"from": 0.01, "to": 0.77}}, "net_spin_moment_μB_per_formula_unit": 6.1}, "without_it_on_the_same_k_points": {"sizes_of_spin_moments_μB": {"Fe": 3.24, "Ni": {"from": 0.01, "to": 0.77}}, "net_spin_moment_μB_per_formula_unit": 6.13}, "list_of_orders": [{"order": "spins opposed in none of the Fe–Fe pairs at 3.67 Å and all at 18.18 Å", "energy_meV_per_magnetic_atom": -1.1}, {"order": "parallel spins", "energy_meV_per_magnetic_atom": 0}, {"order": "spins opposed in 1/4 of the Fe–Fe pairs at 3.67 Å and none at 18.18 Å", "energy_meV_per_magnetic_atom": 24}, {"order": "spins opposed in half of the Fe–Fe pairs at 3.67 Å and all at 18.18 Å", "energy_meV_per_magnetic_atom": 44}, {"order": "spins opposed in all of the Fe–Fe pairs at 3.67 Å and all at 18.18 Å", "energy_meV_per_magnetic_atom": 46}]}, "structure": {"cell": {"a": 3.67, "c": 18.18}, "sites": [["Fe", "1a", 0, 0, 0], ["Ni", "1c", 0.5, 0.5, 0], ["Ni", "2e", 0, 0.5, 0.5], ["Ni", "2h", 0.5, 0.5, 0.1953], ["Ni", "2h", 0.5, 0.5, 0.3983], ["Ni", "4i", 0, 0.5, 0.0907], ["Ni", "4i", 0, 0.5, 0.2962], ["Sb", "2g", 0, 0, 0.1929], ["Sb", "2g", 0, 0, 0.3976]], "relaxed_in": "r²SCAN", "starting_structure": "a calculated one from the Alexandria database"}, "ground_state": {"method": "r²SCAN", "program": "dft", "energy_above_hull_meV_per_atom": 41}, "notes_on_the_results": {"notes": ["By their coarse meshes of k-points, the list's energies can be several meV off.", "The polarisation is averaged over about 0.1 eV, and is negative since it favours the minority spin.", "The magnetic order is undecided, since the lowest states are too close to rank with confidence. One of them has opposed spins and no net moment, and the values are for another.", "This is the lowest state found from nine collinear starts. The list's distances and energies, per magnetic atom, are from rougher runs with fewer k-points, on the structure relaxed from parallel spins. With the full k-points, and relaxed only where that promised a gain, the best other state lies 0.2 meV per magnetic atom higher. The list leaves out further states, from +44 up. The atoms that count as magnetic here are all of the Fe and 1/3 of the Ni."]}}